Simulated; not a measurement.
{"formula": "ZnP2", "space_group": "Pna2_1", "property": "surface energy and band edges", "of": {"face": "(1 1 0)", "termination": "Zn, with ZnP2 at 0.91 Å beneath it as cut"}, "method": {"name": "r²SCAN on a slab, with HSE06 for the band edges that are marked so", "program": "dft", "known_error": "In our tests on ten faces, ionisation energies were on average 0.4 eV off in HSE06 and 0.8 in r²SCAN, and up to 1.1 and 1.7 too low (MgO), and seven faces' affinities 0.3 and 0.4 eV off on average, and up to 0.9 and 1.2; the surface energy is untested."}, "notes": ["The band edges are the crystal's own, and leave out the face's states in the gap.", "The cut breaks 11.4 Zn–P (2.37 to 2.40 Å) bonds per nm², for the two new faces together.", "The slab is bare and stoichiometric. A learned potential (PET-OMat) chose its cut and starting positions, from which r²SCAN relaxed it, with its middle held. A reconstruction may have been missed.", "The remaining notes are on the crystal's structure and ground state.", "The gap in r²SCAN is typically 20 to 30% too narrow, by our tests."], "structure": {"cell": {"a": 9.228, "b": 5.108, "c": 5.005}, "sites": [["Zn", "4a", 0.1481, 0.0969, 0], ["P", "4a", 0.0034, 0.7414, 0.156], ["P", "4a", 0.132, 0.4306, 0.3354]], "relaxed_in": "r²SCAN", "starting_structure": "a calculated one from the Alexandria database", "slab": {"atoms": 60, "thickness_A": 22.3, "surface_cell": {"a": 5.01, "b": 10.55, "gamma": 90.0}}}, "values": {"surface_energy_J_per_m2": 0.81, "ionisation_energy_eV": 5.17, "electron_affinity_eV": 3.51, "ionisation_energy_hse06_eV": 5.41, "electron_affinity_hse06_eV": 3.24, "gap_at_face_eV": 1.51, "filled_surface_states_above_valence_top_eV": 0.15, "tensile_surface_stress_averaged_over_directions_N_per_m": 0.0, "outer_atoms_move_out_from_slab_middle_A": {"Zn": -0.84}}, "ground_state": {"method": "r²SCAN", "program": "dft", "energy_above_hull_meV_per_atom": 0, "magnetic_order": "none"}, "run_times": {"this_property": ["The learned potential PET-OMat, first guess at the structure, which DFT may not use (12 atoms): 9 s on 4 vCPUs (AMD EPYC).", "The learned potential PET-OMat, screening and relaxations of candidate slabs, 3 runs (at most 128 atoms): from 68 s (1 face) to 5.2 min (13 faces) on 16 vCPUs (AMD EPYC), summing to 7.5 min.", "r²SCAN relaxation in a fixed cell, 7 runs (cell with vacuum): from 16 s (24 atoms, 16 k-points, 5 steps) to 95 s (48 atoms, 32 k-points, 5 steps) on 16 vCPUs (AMD EPYC), summing to 4.6 min.", "r²SCAN single point, 7 runs: from 8 s (12 atoms, 60 k-points) to 54 s (36 atoms, 8 k-points, cell with vacuum) on 4 vCPUs (AMD EPYC), summing to 2.6 min.", "r²SCAN single point, 8 runs: from 18 s (36 atoms, 16 k-points, cell with vacuum) to 1.9 min (48 atoms, 66 k-points, cell with vacuum) on 16 vCPUs (AMD EPYC), summing to 6.4 min.", "r²SCAN single point with band energies, 2 runs (cell with vacuum): 54 s (60 atoms, 8 k-points, bands at 18 k-points) and 55 s (36 atoms, 16 k-points, bands at 38 k-points) on 16 vCPUs (AMD EPYC).", "r²SCAN single point with band energies, 2 runs (12 atoms, bands at 1 k-point): 7 s (32 k-points) and 9 s (75 k-points) on 4 vCPUs (AMD EPYC).", "HSE06 single point with band energies (12 atoms, 75 k-points, bands at 7 k-points): 23 s on 16 vCPUs (AMD EPYC).", "HSE06 single point, 3 runs (cell with vacuum): from 25 s (24 atoms, 9 k-points) to 1.7 min (36 atoms, 12 k-points) on 16 vCPUs (AMD EPYC), summing to 3.1 min.", "Together these used 6.5 vCPU-hours.", "These runs were for 3 cuts of its faces together."]}}